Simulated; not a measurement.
{"formula": "La2Au4ZnBi", "space_group": "P-3m1", "property": "electric field gradients and quadrupole couplings", "method": {"name": "r²SCAN", "program": "dft", "known_error": "These runs use's own PAW data, which differ from the ground state's."}, "notes": ["Spin–orbit coupling is left out, which can move the gradients at and beside Au and Bi. In our tests it moved some heavy elements' by next to nothing, and Bi's in Bi₂Se₃ by over half."], "structure": {"cell": {"a": 4.775, "c": 9.738}, "sites": [["La", "2d", "1/3", "2/3", 0.248], ["Au", "2d", "1/3", "2/3", 0.6276], ["Au", "2d", "1/3", "2/3", 0.9319], ["Zn", "1a", 0, 0, 0], ["Bi", "1b", 0, 0, 0.5]], "relaxed_in": "r²SCAN", "starting_structure": "a calculated one from the Open Quantum Materials Database"}, "values": {"sites": {"La": {"Vzz_1e21_V_per_m2": -0.27, "asymmetry": 0.0, "isotope": "139La", "quadrupole_coupling_size_MHz": 1.33, "highest_NQR_line_MHz": 0.285}, "Au1": {"Vzz_1e21_V_per_m2": -11.1, "asymmetry": 0.0, "isotope": "197Au", "quadrupole_coupling_size_MHz": 147, "highest_NQR_line_MHz": 73.6}, "Au2": {"Vzz_1e21_V_per_m2": 1.59, "asymmetry": 0.0, "isotope": "197Au", "quadrupole_coupling_size_MHz": 21.0, "highest_NQR_line_MHz": 10.5}, "Zn": {"Vzz_1e21_V_per_m2": 9.6, "asymmetry": 0.0, "isotope": "67Zn", "quadrupole_coupling_size_MHz": 28.3, "highest_NQR_line_MHz": 8.5}, "Bi": {"Vzz_1e21_V_per_m2": -25.9, "asymmetry": 0.0, "Vzz_axis": "along c", "isotope": "209Bi", "quadrupole_coupling_size_MHz": 264, "highest_NQR_line_MHz": 44.1}}}, "ground_state": {"method": "r²SCAN", "program": "dft", "energy_above_hull_meV_per_atom": 68, "magnetic_order": "none"}, "notes_on_the_results": {"notes": ["The gradients are for atoms at rest. Vzz is the tensor's principal value of largest size. A coupling is the size of eQVzz/h, for the isotope's tabulated quadrupole moment Q (Stone, IAEA, INDC(NDS)-0833, 2021, and for Bi arXiv:2503.19488). A site's number counts its element's sites in the structure's order.", "By Löwdin's projections in the DFT code, Bi's p orbital along the axis of Vzz holds 1.29 electrons, and the two across it 1.23 each on average. These counts move charge from anions to cations, so they compare only between sites with like neighbours, and to about 0.03 electron. In our tests an imbalance of under 0.2 electron followed the gradient poorly.", "The gradient at Au1 and Au2 is less sure than the known error says. Those of linear gold(I) were 11 to 38% too small, and those of square-planar gold(III) up to 1.9 mm/s off, most of all where the measured one is near zero.", "At La, Au1, Au2 and Zn, a coarser mesh of k-points may change the gradient by up to a quarter, or by 0.04 × 10²¹ V/m² where it is small."]}, "run_times": {"this_property": ["r²SCAN single point with electric field gradients (8 atoms, 2,601 k-points): 68 s on 4 vCPUs (Intel Xeon).", "r²SCAN single point with electric field gradients on a coarser k-mesh as a check (8 atoms, 1,125 k-points): 54 s on 4 vCPUs (Intel Xeon).", "r²SCAN single point (8 atoms, 540 k-points): 21 s on 4 vCPUs (AMD EPYC).", "Together these used 9.5 vCPU-minutes."]}}